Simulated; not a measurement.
{"step": "chd* → cyclo[CH2CHCHCHCHCH]* + H*", "covered_by": "PF3*, 3 in the cell, or 2.9 a nm²", "abbreviations": {"chd": "1,3-cyclohexadiene, C6H8"}, "face": "Ir(111)", "about": "Part of a network of reactions for the thermal atomic layer deposition of Ir on itself. The slab was cut from the crystal at rev-vdW-DF2's lattice (a = 3.859 Å), and is 11.1 Å thick, with its lowest 67% of atoms held. In rev-vdW-DF2's tests of this slab with Cl, CO and an adatom, a finer k-mesh than the energies' moved an energy of adsorption by up to 0.02 eV (1.0%), a wider cell (where the site was the same) by 0.05 eV (2.3%), and more held layers by 0.06 eV (2.9%), where the percentages are of those energies' mean size.", "method": "Plane-wave PAW DFT in our DFT code. rev-vdW-DF2 made the structures and vibrations, from starts that learned potentials proposed, and r²SCAN+rVV10, optB88-vdW and RPBE are single points on those structures. optB88-vdW is close kin to rev-vdW-DF2, so their agreement shows little. RPBE has no dispersion, so it binds large fragments too weakly, to the slab and to each other. A star marks what is adsorbed. Energies are electronic, with no zero-point energy unless they say so. PET-MAD ran with D3 dispersion. The slab is Ir96, with its lowest 64 atoms held, in a cell of 1.03 nm² by 27.5 Å, with a dipole correction. Its k-mesh is 2×2 shifted for structures and 3×3 shifted for energies, which are extrapolated from a Gaussian smearing of 0.2 eV. Each energy had a search for lower electronic states. rev-vdW-DF2's also tested for a magnet, and the other methods have spin only where it found one. In a bond or a structure the slab's atoms are marked (s) and the layer's (l), and z is from the slab's highest atom under the layer alone. Atoms count as bonded within 1.22 times the sum of their covalent radii plus 0.1 Å, and hollows of different stacking aren't told apart. Wavenumbers are with the slab held still, so by the reduced mass the stretch of a bond to one of its atoms is too low, by up to about half where that atom is much the lighter. The layer is held still too, so the stretch of a heavy atom's bond to one of its light atoms can be several times too low. The layer's copies are spectators, and whatever the equation names is added to them. Every structure has that same count, which stay whole on the slab but are arranged anew, and its energy is taken against the layer alone, as its own search arranged it, which needn't be the lowest way. What is added can squeeze the spectators into the rest of a small cell, which can cost more than on a wide face at this coverage. Only a metal atom that is added, bare or in a complex, may bond to spectators, and not if one of its ligands is their like. Any other bond to one counts as another species, and so as another step. Whether such a layer would form, or last at a process's temperature, isn't tested here. Each reactant and product is at its lowest found, in a cell of its own with the whole layer.", "the_layer_alone_in_rev-vdW-DF2": {"copies_by_their_bonds": {"P to 1 Ir": 3}}, "search": "The learned potential PET-MAD began 18 scans and 40 guesses with the bonds half made, tried tops in 112 further arrangements of the spectators, and refined the lowest. DFT tried 3 of its lowest paths, and a lower one may exist. Moves between sites, of the spectators too, are taken to be faster than the step.", "known_errors": ["Against 15 barriers of small molecules on Ru, Rh, Ir and NiAl, derived from measurements (three are those of functionals that match molecular beams, one of them RPBE), the mean absolute error was 0.41 eV (46% of the mean size) in rev-vdW-DF2, 0.50 (55%) in r²SCAN+rVV10, 0.35 (39%) in optB88-vdW and 0.16 (18%) in RPBE. On average rev-vdW-DF2 put the 7 from the gas 0.56 eV (77%) too low, the 5 splittings on the surface 0.29 eV (31%) too low and the 3 recombinations 0.28 eV (22%) too high. In rev-vdW-DF2, 29 differences between them of over 0.2 eV (0.87 on average) were 58% off, and 86% had the right sign. So rev-vdW-DF2 missed our pass mark (0.2 eV and 25%, with differences under 50% off and 85% right in sign). RPBE met it. Trends between faces are barely tested. No measured case had a halogen, a precursor or a large ligand, or was on Mo or a silicide.", "That check is of clean faces. Among spectators only two values were checked, water's binding among O on Ru and CO's barrier to burning among O on Rh (with 0.44 of a layer, against the measured 0.5), and the mean absolute error was 0.18 eV (20% of the mean size) in rev-vdW-DF2, 0.33 (37%) in r²SCAN+rVV10, 0.18 (21%) in optB88-vdW and 0.27 (30%) in RPBE. These are too few for a pass.", "A lower arrangement may exist. A fragment that is no step's reactant has seldom had such a start.", "Of 161 random states and tops on covered faces, a search twice as long from another seed found one lower by over 0.1 eV for 29 (18%), by 1.12 eV at most, and only a higher one for 25. It found one for 1 of the 2 that had none.", "In 14 random cases with no spin in the narrower cells, VASP's r²SCAN+rVV10 gave the saddles' heights over their two ends within 0.008 eV of this program's on average (1.0% of their mean size), and 0.04 eV at worst."], "outcome": "The top is a saddle that was converged on DFT's forces, with a negative curvature along its mode. DFT relaxations from its two sides gave the structures before and after it. Those could stop at 0.05 eV/Å, so either may be a shelf and no true minimum.", "top_above_the_reactants_eV": {"covered": {"rev-vdW-DF2": 0.58, "r²SCAN+rVV10": 0.55, "optB88-vdW": 0.7, "RPBE": 0.76, "range": "0.21 eV, 32% of their mean size (0.15 eV without RPBE)"}, "clean": {"rev-vdW-DF2": 0.44, "r²SCAN+rVV10": 0.4, "optB88-vdW": 0.53, "RPBE": 0.56}}, "top_above_the_free_molecule_eV": {"covered": {"rev-vdW-DF2": -1.73, "r²SCAN+rVV10": -2.18, "optB88-vdW": -1.56, "RPBE": 0.57, "range": "2.75 eV, 182% of their mean size (0.62 eV without RPBE)", "signs": "differ, but only by RPBE's"}, "clean": {"rev-vdW-DF2": -2.09, "r²SCAN+rVV10": -2.56, "optB88-vdW": -1.85, "RPBE": -0.25}}, "rise_of_the_top_from_the_clean_face_eV": {"rev-vdW-DF2": 0.36, "r²SCAN+rVV10": 0.38, "optB88-vdW": 0.29, "RPBE": 0.82, "range": "0.53 eV, 115% of their mean size (0.09 eV without RPBE)", "signs": "agree"}, "rates": {"about": "By transition-state theory, at kT/h over the highest in free energy of the top and the two sides, with no tunnelling, diffusion or count of equivalent paths. Where two fragments meet, a constant is per site, and is to be multiplied by both coverages. The adsorbate's atoms vibrate harmonically on a rigid slab, with imaginary modes and those under 50 cm⁻¹ raised to that, which understates the entropy of what is loosely bound. They leave out the layer's own vibrations and the entropy of its arrangements. The products apart have no energy here, so no rise to them is counted.", "°C": [200, 300, 400], "forward": {"rev-vdW-DF2_zero_point_change_to_the_top_eV": -0.11, "rev-vdW-DF2_prefactor_over_the_top_at_300_°C_per_s": "6.6e+12", "log10_rate_constant_per_s": {"rev-vdW-DF2": [7.8, 8.7, 9.4], "r²SCAN+rVV10": [8.2, 9.0, 9.7], "optB88-vdW": [6.5, 7.7, 8.5], "RPBE": [5.9, 7.2, 8.1], "range": [2.3, 1.8, 1.6], "range_without_RPBE": [1.7, 1.3, 1.2]}}, "from_the_gas": {"about": "Of an ideal gas that is trapped at every collision, and then either leaves or takes this step, on 15 sites a nm². It assumes a free way to where the path begins, which may be a ready hole in the layer, so the real chance may be orders of magnitude lower.", "collisions_per_site_and_s_at_10_Pa": [9000.0, 8200.0, 7600.0], "log10_chance_per_collision_if_the_way_in_is_free": {"rev-vdW-DF2": [0.0, 0.0, 0.0], "r²SCAN+rVV10": [0.0, 0.0, 0.0], "optB88-vdW": [0.0, 0.0, 0.0], "RPBE": [-11.6, -10.6, -9.9], "range": [11.6, 10.6, 9.9], "range_without_RPBE": [0.0, 0.0, 0.0]}}}, "in_rev-vdW-DF2": {"apart": {"chd*": "C to 1 Ir (×4)", "H*": "H to 1 Ir"}, "along_the_path": {"before": {"eV_against_the_top_on_the_structures_mesh": -0.5, "parting_C7–H8_Å": 1.13, "bonded": "C to 1 Ir (×4)"}, "top": {"eV_against_the_top_on_the_structures_mesh": 0.0, "parting_C7–H8_Å": 1.52, "bonded": "C to 1 Ir (×5); H to 1 Ir"}, "after": {"eV_against_the_top_on_the_structures_mesh": -0.59, "parting_C7–H8_Å": 2.48, "bonded": "C to 1 Ir (×5); H to 2 Ir"}}, "at_the_top": {"bonds_to_the_slab_Å": {"C1–Ir(s)": [2.2], "C3–Ir(s)": [2.22], "C5–Ir(s)": [2.18], "C7–Ir(s)": [2.38], "H8–Ir(s)": [1.63], "C13–Ir(s)": [2.12]}, "own_bonds_Å": {"C1–C3": 1.47, "C3–C5": 1.44, "C5–C7": 1.49, "C7–C10": 1.52, "C1–C13": 1.5, "C10–C13": 1.52}, "bader_charge_e": 0.0, "bader_charges_e": {"C1": -0.08, "C3": -0.08, "C5": -0.07, "C7": -0.06, "C10": 0.05, "C13": -0.09}, "work_function_eV": {"the_layer_alone": 5.55, "with_it": 4.85}, "wavenumbers_cm-1": "782i 154 162 184 260 338 387 442 445 517 544 566 602 797 816 848 853 896 921 930 979 1025 1057 1078 1137 1154 1173 1222 1291 1310 1320 1361 1386 1405 2047 2843 2981 2990 2993 2994 3092 3102", "to_the_nearest_spectators_Å": ["H12–F(l) 2.44", "H6–P(l) 2.73", "H9–P(l) 2.93"], "structure_Å": "C1 0.00 0.00 1.88; H2 0.11 0.86 2.55; C3 -1.30 -0.68 1.96; H4 -2.14 -0.10 2.32; C5 -1.43 -2.11 1.96; H6 -2.37 -2.54 2.31; C7 -0.26 -3.01 2.17; H8 0.37 -4.15 1.39; H9 -0.53 -3.80 2.89; C10 0.97 -2.24 2.63; H11 0.82 -2.00 3.70; H12 1.88 -2.86 2.56; C13 1.16 -0.95 1.85; H14 2.09 -0.45 2.14; Ir(s) -0.18 0.90 -0.12; Ir(s) -1.65 -1.43 -0.10; Ir(s) -0.21 -3.76 -0.08; Ir(s) 1.20 -1.41 -0.22; F(l) 3.31 -4.81 2.91; P(l) -4.88 -1.48 2.11; P(l) -1.77 -6.34 2.13"}}, "doubts": ["The barrier to getting through the layer from the gas has no estimate here, and may be what limits this step."], "run_times": ["a search for a fragment's layers with the learned potential PET-MAD (128 atoms): 2,328 s on 16 vCPUs (AMD EPYC).", "anneals by molecular dynamics, and relaxations with a learned potential, and not DFT (108 atoms): 124 s on one shared H100.", "relaxations with a learned potential, and not DFT (108 atoms): 2 s on one shared H100.", "rev-vdW-DF2 relaxation of a slab in our DFT code, 5 runs (108 atoms): 72 to 174 s each on 16 vCPUs (AMD EPYC).", "rev-vdW-DF2 single point on a slab in our DFT code, with a search for lower electronic states, 3 runs (108 to 122 atoms): 36 to 679 s each on 16 vCPUs (AMD EPYC).", "a search for a fragment's poses with the learned potential PET-MAD (110 atoms): 284 s on 16 vCPUs (AMD EPYC).", "a search for a step's saddles with the learned potential PET-MAD, 2 runs (110 to 122 atoms): 850 to 2,318 s each on 16 vCPUs (AMD EPYC, Intel Xeon).", "a search for a fragment's poses among spectators with the learned potential PET-MAD (122 atoms): 557 s on 16 vCPUs (AMD EPYC).", "rev-vdW-DF2 search for a saddle and its ends in our DFT code, with the learned potential PET-MAD choosing the steps (122 atoms): 3,316 s on 16 vCPUs (Intel Xeon).", "r²SCAN+rVV10 single point on a slab in our DFT code, with a search for lower electronic states, 2 runs (108 to 122 atoms): 253 to 377 s each on 16 vCPUs (AMD EPYC, Intel Xeon).", "optB88-vdW single point on a slab in our DFT code, with a search for lower electronic states, 2 runs (108 to 122 atoms): 64 to 85 s each on 16 vCPUs (AMD EPYC).", "RPBE single point on a slab in our DFT code, with a search for lower electronic states, 2 runs (108 to 122 atoms): 71 to 210 s each on 16 vCPUs (AMD EPYC, Intel Xeon).", "rev-vdW-DF2 force constants of an adsorbate by finite differences in our DFT code, 3 runs (122 atoms): 576 to 1,097 s each on 16 vCPUs (AMD EPYC, Intel Xeon)."]}